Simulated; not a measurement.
{"formula": "CrSe2", "space_group": "R3m", "property": "magnetocrystalline anisotropy and orbital moments", "method": {"name": "r²SCAN with spin–orbit coupling, in the projected form, by second variation, without the spins' canting", "program": "dft", "known_error": "Our tests hardly cover such a crystal, and so don't give its error. r²SCAN has no unique form for spins that can tilt. On 60 random magnets with small cells, in the DFT code but with older PAW data and coarser k-meshes, the spin–orbit part in its multicollinear form, which we trust less, differed from the projected form's by a median of 21%, and had the other sign for 6."}, "notes": ["These values belong to the calculated collinear order, which may well not be the real one, and another order would have others.", "None of the insulators with first-row d³ or high-spin d⁵ ions that we set against measurement had a measured anisotropy over 0.3 meV per magnetic atom. Where the calculated one was larger, PBE and r²SCAN have differed by as much as a factor of two or three.", "The anisotropy is for 0 K, and includes the dipolar energy. We haven't tested the orbital moments against measurements.", "An element's sites are numbered as they come in the structure.", "The remaining notes are on the crystal's structure and ground state.", "Without a U, the gap in r²SCAN+rVV10 of a compound with moments on an open d shell can be several times too narrow.", "r²SCAN+rVV10 can choose the wrong magnetic order, or give one to a crystal that really has none."], "caution": "Some of these results are doubtful; see the notes after them.", "values": {"anisotropy_constant_MJ_per_m3": -1.44, "anisotropy_energy_meV_per_magnetic_atom": -0.55, "easy_plane_at_right_angles_to": "[−0.05 −0.05 1]", "direction_is_clear_of_the_known_error": null, "orbital_moments_μB": {"spins along [−0.05 −0.05 1]": {"Cr": 0.001, "Se1": 0.005, "Se2": 0.004}, "spins along [1 0.55 0]": {"Cr": 0.013, "Se1": 0.006, "Se2": 0.006}}}, "structure": {"cell": {"a": 3.302, "c": 19.253}, "sites": [["Cr", "3a", 0, 0, 0], ["Se", "3a", 0, 0, 0.252], ["Se", "3a", 0, 0, 0.4148]], "relaxed_in": "r²SCAN+rVV10", "starting_structure": "a guess, made by putting other elements into another crystal's structure, and relaxing or resizing it with learned potentials"}, "ground_state": {"method": "r²SCAN+rVV10", "program": "dft", "energy_above_hull_meV_per_atom": 151, "magnetic_order": "antiferromagnetic", "kind_of_order_is_decided_in_this_method": false}, "notes_on_the_results": {"notes": ["In the calculated order, spins are opposed in 2/3 of the Cr–Cr pairs at 3.30 Å. The real crystal's pattern can be another.", "These values may be far off, even in sign, since it is an insulator whose Cr has 2 of one spin's d orbitals, and none of the other's, over 80% full.", "Spin–orbit coupling is added to the collinear state by second variation. In r²SCAN the spin moments within atomic spheres are Cr ±2.17, Se1 ±0.07, Se2 ±0.07 μB. Without spin–orbit coupling, and on a rough k-mesh, the gap is about 0.4 eV.", "The spins come out lying in the plane at right angles to [−0.05 −0.05 1]. Along [−0.05 −0.05 1] they cost 0.55 meV per magnetic atom more, so K = −1.44 MJ/m³, to within about 0.03 from the k-points and their smearing. The order has less symmetry than the crystal, and this is for the domain whose spins are reversed by the shortest step along [110] and kept by that along b.", "In meV per magnetic atom, the energy along [1 0.55 0] less that along [−0.05 −0.05 1] is made of −0.55 from spin–orbit coupling in second variation and +0.00 from the dipolar fields between the atoms (without a sample's shape). Half the change in each element's spin–orbit energy is Cr −0.24, Se −0.28. That splits what two elements cause together equally between them, and would add up to the first part if second order were exact.", "Orbital moments are means over a site's atoms, projected on orthogonalised (Löwdin) atomic orbitals, in second variation, and positive where parallel to the atom's spin.", "The dipolar part is summed over the spin density of the run without spin–orbit coupling. It leaves out each atom's field on itself, taking an atom to be all the points that lie nearest to it.", "In its projected form, r²SCAN sees the spin density only along the direction that is being tested, so a tilt of the spins away from that direction has no exchange field. Symmetry lets the spins cant when they lie along some of these directions. The projected form leaves out the energy of that canting, which can exceed the whole anisotropy, and reverse its sign. Second variation in the multicollinear form, which includes canting but can also give an ion a false anisotropy, above all one of spin ½, would make the whole energy along [1 0.55 0] less that along [−0.05 −0.05 1] −0.71 meV per magnetic atom, in place of −0.55, and [0.07 1 0] the easiest direction.", "The finest k-mesh has 480 points, with a smearing of 0.05 eV. The directions are compared by their free energies at that smearing. The PAW data and the cutoff, of 528 eV, are the defaults of the DFT code.", "The remaining notes are on the crystal's structure and ground state.", "Another structure of this formula, one from the Materials Project in space group P-3m1, lies 107 meV per atom below the crystal.", "The magnetic order is undecided, since the states that were compared may fill their orbitals differently.", "In its magnetic order, a distortion strains the crystal by up to 0.8% and shifts atoms by up to 0.01 Å, which is averaged out in the structure that is given."]}, "run_times": {"this_property": ["r²SCAN single point (12 atoms, 60 k-points, spin-polarised): 24 s on 8 vCPUs (Intel Xeon).", "NumPy and SciPy, dipolar sum over the spin density: 5 s on 8 vCPUs (Intel Xeon).", "r²SCAN single point with force-theorem magnetic anisotropy, continued from the converged state, 2 runs (12 atoms, 60 k-points, 480-point k-mesh for the non-self-consistent bands, spin-polarised): 5.0 to 5.5 min each on 8 vCPUs (Intel Xeon).", "Together these used 88 vCPU-minutes."]}}